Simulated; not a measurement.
{"material": "amorphous Si₅₀Li₂₅Sr₂₅ oxide", "family": "silicate glasses and oxynitrides", "design": {"base": "Si", "second": "Sr", "second_percent": 25, "third": "Li", "third_percent": 25, "fourth": null, "fourth_percent": 0, "nitrogen": 0}, "nominal_atomic_percent": {"Li": 10.53, "O": 57.89, "Si": 21.05, "Sr": 10.53}, "method": "One cell of this glass, which learned potentials quenched from the melt and DFT then relaxed. One cell's values scatter about the glass's. Springs kept the hot anions from pairing. So fast a quench leaves more disorder than a real glass has, and the composition may really crystallise or unmix. VASP then calculated the cells in r²SCAN+rVV10 at one k-point, without spin. A learned potential proposes how the ions follow a strain or a field, and directions in which it slides are pinned. That can leave one cell's modulus a fifth too high. The moduli are Voigt's averages, an upper bound. Neighbours are counted within 1.32 times the cation's usual distance to its three nearest anions, and their means are over the cations. The mean bond length averages each kind of bond's median. The formation energy is from the elements' crystals and molecules, with no correction. The electrons' responses are plain r²SCAN's. The spectrum is of independent electrons on a finer mesh, with the empty bands raised by HSE06's shift. Tauc's line is fitted where α is 30,000 to 200,000 per cm, and no gap is given where it ends well below the cells' lowest transitions. The index is at 633 nm, from ε∞ in a finite field, with that spectrum's dispersion.", "check_against_measurements": {"summary": "Against measurements on dense films and bulk glasses of oxides and oxynitrides, this method's mean error, and its root-mean-square error in a change, were: density 1% low and 5% (45 cases); Young's modulus 18% low and 21% (29 cases); index 1% high and 3% (34 cases); dielectric constant κ 3% low and 37% (76 cases); Tauc gap 13% low and 23% (31 cases, and 1 with no value). Over amorphous materials of all sorts, they were 1% high and 2% for 50 bond lengths, and 1% high and 13% for 53 coordination numbers. No formation energy or thermal conductivity was compared.", "properties": {"density": {"bar": "met", "least_change_taken_as_resolved": "12%"}, "Young's modulus": {"bar": "missed, with an error in a change of 21% (23% among films), against a bar of 11% and 64% for predicting no change", "least_change_taken_as_resolved": "26%"}, "refractive index": {"bar": "missed, with an error in a change of 4.1% among films, against a bar of 3.5% and 19% for predicting no change", "least_change_taken_as_resolved": "7%"}, "dielectric constant κ": {"bar": "missed, with an error in a change of 37% (45% among films), against a bar of 15% and 90% for predicting no change", "least_change_taken_as_resolved": "45%"}, "Tauc gap": {"bar": "missed, with an error in a change of 23%, against a bar of 9% and 39% for predicting no change", "least_change_taken_as_resolved": "26%"}, "mean bond length": {"bar": "missed, with an error in a change of 2.7% among films, against a bar of 2% and 22% for predicting no change", "least_change_taken_as_resolved": "4%"}, "mean coordination number": {"bar": "missed, with an error in a change of 13% (15% among films), against a bar of 10% and 69% for predicting no change", "least_change_taken_as_resolved": "17%"}}}, "atoms_in_the_cell": {"Li": 10, "O": 58, "Si": 21, "Sr": 11}, "density_g_per_cm3": 3.076, "youngs_modulus_gpa": 56.929, "mean_coordination": 4.81, "mean_bond_length_angstrom": 2.1, "formation_energy_ev_per_atom": -3.002, "static_dielectric_constant": 7.885, "refractive_index": 1.592, "tauc_gap_ev": 6.025, "bulk_modulus_gpa": 48.3, "shear_modulus_gpa": 21.836, "electronic_dielectric_constant": 2.496, "hse06_gap_between_levels_at_gamma_ev": 5.27, "failures": [], "structure_from_the_learned_potential": {"cubic_cell_side_angstrom": 11.231, "positions_angstrom": {"Li": [[1.262, 9.924, 2.481], [9.291, 6.62, 8.708], [7.946, 0.699, 8.439], [8.187, 0.482, 5.067], [4.767, 1.05, 0.076], [4.551, 10.966, 7.949], [7.644, 2.314, 10.584], [6.511, 7.739, 4.173], [8.321, 8.626, 7.255], [2.821, 9.878, 0.74]], "O": [[4.588, 9.732, 6.58], [9.133, 10.228, 8.058], [9.154, 6.816, 6.802], [7.845, 11.096, 1.665], [10.3, 0.67, 1.2], [5.158, 4.152, 8.689], [9.421, 4.866, 9.586], [6.901, 8.608, 5.958], [3.35, 5.781, 7.991], [8.315, 6.567, 0.2], [4.276, 1.821, 1.858], [5.717, 10.676, 0.275], [5.983, 7.52, 11.183], [4.224, 8.226, 9.322], [6.339, 0.054, 5.204], [3.58, 7.996, 0.709], [1.614, 8.049, 2.541], [7.132, 2.476, 8.429], [1.566, 1.73, 1.496], [9.297, 1.006, 3.634], [2.275, 8.111, 7.518], [1.489, 6.491, 0.438], [7.993, 9.173, 11.113], [6.707, 4.848, 6.053], [0.637, 10.067, 4.308], [1.332, 3.973, 4.694], [3.383, 6.017, 2.418], [1.008, 6.305, 9.073], [5.23, 9.158, 4.087], [4.718, 1.537, 8.28], [0.016, 3.501, 6.898], [1.774, 8.604, 9.999], [10.624, 7.812, 10.638], [5.722, 5.938, 3.686], [8.13, 6.221, 4.284], [6.956, 3.626, 3.726], [2.503, 1.86, 3.873], [5.649, 2.453, 10.669], [2.643, 3.709, 9.583], [0.182, 0.216, 7.058], [10.333, 5.218, 5.071], [8.04, 0.429, 10.325], [0.453, 1.432, 10.338], [9.75, 9.754, 2.822], [3.622, 6.683, 5.098], [7.783, 3.937, 0.287], [3.009, 10.872, 2.501], [1.072, 10.483, 0.595], [9.541, 10.171, 5.523], [2.922, 10.554, 8.707], [10.195, 7.818, 4.454], [1.136, 5.965, 6.47], [3.92, 4.138, 4.09], [10.211, 4.976, 0.872], [7.56, 7.507, 9.007], [9.018, 1.244, 6.632], [3.191, 2.697, 6.211], [4.119, 5.818, 10.474]], "Si": [[9.428, 6.581, 5.265], [2.83, 9.006, 8.815], [5.812, 9.747, 5.523], [4.085, 5.777, 3.908], [9.852, 11.098, 6.92], [0.86, 7.323, 10.363], [8.901, 5.002, 11.145], [5.649, 2.585, 9.079], [0.607, 0.776, 0.564], [9.314, 0.091, 2.356], [2.496, 7.128, 1.617], [1.937, 6.519, 7.721], [7.302, 10.688, 0.114], [0.408, 4.643, 5.869], [7.489, 7.694, 10.585], [2.873, 1.247, 2.386], [2.774, 3.2, 4.779], [6.935, 5.026, 4.46], [10.396, 9.467, 4.342], [3.758, 4.76, 9.234], [4.479, 7.394, 10.709]], "Sr": [[5.754, 3.827, 1.503], [10.258, 10.221, 10.111], [10.28, 7.156, 1.817], [2.049, 1.579, 8.218], [5.677, 2.408, 6.049], [5.569, 11.042, 2.729], [8.814, 3.805, 7.411], [2.821, 8.963, 4.912], [0.039, 1.503, 4.922], [5.738, 6.882, 7.269], [0.458, 3.933, 10.537]]}}, "structure_relaxed_by_dft": {"cubic_cell_side_angstrom": 11.125, "positions_angstrom": {"Li": [[1.27, 9.815, 2.424], [9.295, 6.57, 8.735], [7.851, 0.707, 8.325], [8.097, 0.515, 5.016], [4.666, 1.049, 0.038], [4.556, 10.856, 7.885], [7.587, 2.271, 10.497], [6.523, 7.674, 4.056], [8.227, 8.482, 7.269], [2.927, 9.853, 0.683]], "O": [[4.578, 9.533, 6.562], [9.016, 10.12, 7.978], [9.114, 6.697, 6.778], [7.702, 11.009, 1.643], [10.155, 0.611, 1.116], [5.132, 4.153, 8.589], [9.411, 4.787, 9.593], [6.906, 8.498, 5.865], [3.299, 5.726, 7.885], [8.227, 6.46, 0.273], [4.188, 1.832, 1.809], [5.575, 10.533, 0.265], [5.908, 7.403, 0.01], [4.175, 8.145, 9.24], [6.263, 0.058, 5.197], [3.5, 7.941, 0.72], [1.525, 7.923, 2.564], [7.11, 2.493, 8.365], [1.473, 1.725, 1.55], [9.2, 1.028, 3.569], [2.234, 8.071, 7.412], [1.431, 6.418, 0.411], [7.898, 9.06, 11.051], [6.659, 4.842, 5.976], [0.633, 10.038, 4.234], [1.356, 3.98, 4.545], [3.321, 5.925, 2.375], [0.959, 6.231, 8.935], [5.193, 9.067, 4.029], [4.705, 1.538, 8.174], [0.078, 3.46, 6.77], [1.709, 8.527, 9.873], [10.44, 7.696, 10.483], [5.701, 5.882, 3.565], [8.072, 6.207, 4.202], [6.933, 3.565, 3.684], [2.513, 1.8, 3.897], [5.587, 2.455, 10.577], [2.618, 3.648, 9.495], [0.196, 0.191, 7.004], [10.223, 5.151, 4.953], [7.903, 0.391, 10.195], [0.452, 1.444, 10.227], [9.612, 9.65, 2.779], [3.644, 6.606, 5.06], [7.734, 3.831, 0.359], [2.985, 10.751, 2.489], [1.106, 10.38, 0.569], [9.432, 10.119, 5.45], [2.916, 10.494, 8.663], [10.141, 7.765, 4.449], [1.118, 5.963, 6.316], [3.952, 4.072, 4.021], [10.124, 4.901, 1.013], [7.483, 7.394, 8.947], [8.942, 1.27, 6.576], [3.168, 2.767, 6.194], [4.032, 5.752, 10.395]], "Si": [[9.352, 6.524, 5.222], [2.796, 8.943, 8.72], [5.785, 9.622, 5.478], [4.077, 5.715, 3.843], [9.753, 11.0, 6.859], [0.801, 7.242, 10.227], [8.847, 4.904, 0.012], [5.618, 2.586, 8.99], [0.585, 0.762, 0.548], [9.182, 0.092, 2.305], [2.422, 7.048, 1.605], [1.897, 6.477, 7.599], [7.166, 10.558, 0.104], [0.426, 4.614, 5.733], [7.412, 7.575, 10.529], [2.817, 1.23, 2.383], [2.779, 3.187, 4.731], [6.905, 4.988, 4.381], [10.297, 9.408, 4.289], [3.712, 4.716, 9.131], [4.412, 7.322, 10.633]], "Sr": [[5.681, 3.825, 1.492], [10.142, 10.111, 10.012], [10.149, 7.089, 1.865], [2.02, 1.592, 8.121], [5.668, 2.441, 5.99], [5.5, 10.998, 2.74], [8.804, 3.825, 7.394], [2.791, 8.875, 4.848], [0.023, 1.513, 4.871], [5.635, 6.828, 7.168], [0.528, 3.893, 10.613]]}}, "run_times": ["melt and quench on the learned potential PET-MAD-S 1.6 (with VASP's single points, to correct its pressure), 6 runs (98 to 101 atoms): 5,914 to 7,505 s each on 4 vCPUs (AMD EPYC).", "r²SCAN+rVV10 relaxation in VASP, 6 runs (98 to 101 atoms): 317 to 981 s each on 16 vCPUs (AMD EPYC, Intel Xeon).", "r²SCAN response to a field in VASP, 4 runs (98 to 101 atoms): 1,314 to 1,871 s each on 16 vCPUs (AMD EPYC).", "r²SCAN+rVV10 force constants in VASP, 4 runs (98 to 101 atoms): 363 to 696 s each on 16 vCPUs (AMD EPYC, Intel Xeon).", "r²SCAN+rVV10 elastic constants in VASP, 6 runs (98 to 101 atoms): 744 to 1,038 s each on 16 vCPUs (AMD EPYC, Intel Xeon).", "HSE06 levels in VASP, 4 runs (98 to 101 atoms): 117 to 241 s each on 16 vCPUs (AMD EPYC, Intel Xeon).", "r²SCAN optical spectrum in VASP, 4 runs (98 to 101 atoms): 406 to 715 s each on 16 vCPUs (AMD EPYC, Intel Xeon)."]}